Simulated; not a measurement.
{"formula": "Sr5Pd2Sn", "space_group": "I4/mcm", "property": "relaxed structure and formation energy", "method": {"name": "r²SCAN", "program": "dft", "known_error": "On alloys and other crystals with few anions or none in our tests, it missed measured formation enthalpies by 0.05 eV per atom and volumes by 1.5% on average. Its competing phases and elements may have used any of our builds. Put on one zero, their energies agreed within 0.13 meV per atom in nine of ten, but about one magnetic run in fifty ended in another state."}, "notes": ["A learned potential took the relaxation's first steps, and DFT finished it. No distortion of lower symmetry was looked for, except any that an order of spins or orbitals brings, so the crystal may be unstable against one.", "The values with spin–orbit coupling rest on a further run, with no atom moved and the spins started along c. All the others leave it out.", "The hull is built from a list of measured and predicted phases of these elements, in the same method. Most of those were relaxed by a learned potential and then loosely by DFT, which in a few left the potential's cell as it was.", "In our tests the cohesive energies of 22 transition metals missed by 0.4 eV per atom on average, and a compound carries its elements' errors in proportion.", "The states at the Fermi level are averaged over about 0.1 eV.", "A label such as Sr1 counts that element's sites, in the structure's order.", "The formation energy is relative to fcc Sr (ferromagnetic in r²SCAN, unlike the real metal; the moments lower that metal by about 8 meV per Sr atom), fcc Pd (ferromagnetic in r²SCAN, unlike the real metal; the moments lower that metal by about 10 meV per Pd atom) and grey Sn.", "Our list of phases has no other structure of this formula, so none was compared.", "r²SCAN puts grey tin, the reference for Sn, about 0.1 eV per atom too far below white tin, the metal (against the real difference in Mehl et al., arXiv:2010.07168). So a metal's formation energy can be about 0.1 eV too high for each Sn atom, as our fit to measured intermetallics also finds, with a wide scatter. That changes its energy above the hull only where elemental Sn is a competing phase."], "caution": "Some of these results are doubtful; see the notes after them.", "structure": {"cell": {"a": 8.348, "c": 15.323}, "sites": [["Sr", "4c", 0, 0, 0], ["Sr", "16l", 0.1707, 0.6707, 0.1372], ["Pd", "8h", 0.3813, 0.8813, 0], ["Sn", "4a", 0, 0, 0.25]], "relaxed_in": "r²SCAN", "before_relaxation": {"source": "a calculated one from the Alexandria database", "space_group": "I4/mcm", "cell": {"a": 8.383, "c": 15.396}, "sites": [["Sr", "4c", 0, 0, 0], ["Sr", "16l", 0.17, 0.67, 0.1364], ["Pd", "8h", 0.3792, 0.8792, 0], ["Sn", "4a", 0, 0, 0.25]]}}, "values": {"formation_energy_eV_per_atom": -0.604, "energy_above_hull_meV_per_atom": 14, "cohesive_energy_eV_per_atom": 3.16, "band_gap_eV": 0.0, "states_at_fermi_level_per_eV_per_atom": 0.58, "unenhanced_sommerfeld_coefficient_mJ_per_K2_per_mol_of_atoms": 1.37, "density_g_per_cm3": 4.79, "volume_Å3_per_atom": 33.37, "magnetic_order": "ferromagnetic", "kind_of_order_is_decided_in_this_method": false, "net_moment_μB_per_formula_unit": 0.33, "formation_energy_with_spin_orbit_eV_per_atom": -0.602, "band_gap_with_spin_orbit_eV": 0.0, "dimensions_of_bonding": 3, "is_polar": false, "nearest_neighbours_Å": {"Pd–Pd": 2.8, "Sr–Pd": 3.23, "Sr–Sn": 3.55}, "neighbours": {"Sr1": "4 Pd at 3.33 Å, 8 Sr at 3.74 Å and 2 Sn at 3.83 Å", "Sr2": "3 Pd (2 at 3.23 and 1 at 3.26 Å), 2 Sn at 3.55 Å and 4 Sr (2 at 3.74, 1 at 3.93 and 1 at 4.03 Å)", "Pd": "1 Pd at 2.80 Å and 8 Sr (4 at 3.23, 2 at 3.26 and 2 at 3.33 Å)", "Sn": "10 Sr (8 at 3.55 and 2 at 3.83 Å)"}, "lowest_mixture_of_other_formulas": [{"formula": "Sr3Pd2", "space_group": "R-3", "share_of_atoms": 0.625, "formation_energy_eV_per_atom": -0.538, "structure_is_by_analogy": true}, {"formula": "Sr2Sn", "space_group": "Pnma", "share_of_atoms": 0.375, "formation_energy_eV_per_atom": -0.753, "structure_is_from": "the Materials Project"}], "energy_above_that_mixture_meV_per_atom": 14}, "notes_on_the_results": {"notes": ["The relaxed crystal is itself among the listed phases, one from Alexandria.", "The magnetic order is undecided, since no order with opposed spins was tried. DFT often gives a metal weak moments that the real one lacks, so this one's may not be real.", "Its states at the Fermi level have no value with spin–orbit coupling, since the ground state and the further runs with it and without it don't all have the same net moment, which may or may not be the coupling's doing."]}, "run_times": {"relaxation_and_ground_state": ["The learned potential PET-MAD, first guess at the structure, which DFT may not use (16 atoms): 9 s on 4 vCPUs (AMD EPYC).", "r²SCAN single point, 4 runs (16 atoms): from 12 s (75 k-points, light settings) to 27 s (75 k-points, spin-polarised, light settings) on 4 vCPUs (AMD EPYC), summing to 75 s.", "r²SCAN single point, 2 runs (16 atoms, 200 k-points): 11 s and 29 s (spin-polarised) on 16 vCPUs (AMD EPYC).", "r²SCAN relaxation, 3 runs (16 atoms, 75 k-points, 4 steps): from 7 s to 25 s (spin-polarised) on 16 vCPUs (AMD EPYC), summing to 53 s.", "r²SCAN single point with band energies (16 atoms, 200 k-points, bands at 61 k-points, spin-polarised): 49 s on 16 vCPUs (AMD EPYC).", "r²SCAN single point with density of states (16 atoms, 32 k-points, 256-point k-mesh for the density of states, spin-polarised): 12 s on 16 vCPUs (AMD EPYC).", "r²SCAN+SOC single point with density of states (16 atoms, 32 k-points, 256-point k-mesh for the density of states): 66 s on 16 vCPUs (AMD EPYC).", "Together these used 64 vCPU-minutes."]}}